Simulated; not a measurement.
{"formula": "KLiYCl5", "space_group": "C2/c", "property": "relaxed structure and formation energy", "method": {"name": "r²SCAN+rVV10", "program": "dft"}, "notes": ["A learned potential took the relaxation's first steps, and DFT finished it. No distortion of lower symmetry was looked for, except any that an order of spins or orbitals brings, so the crystal may be unstable against one.", "The hull is built from a list of measured and predicted phases of these elements, in the same method. Most of those were relaxed by a learned potential and then loosely by DFT, which in a few left the potential's cell as it was.", "In our tests the cohesive energies of 22 transition metals missed by 0.4 eV per atom on average, and a compound carries its elements' errors in proportion.", "A label such as Cl1 counts that element's sites, in the structure's order.", "The formation energy is relative to bcc K, bcc Li, hcp Y (ferromagnetic in r²SCAN+rVV10, unlike the real metal; the moments lower that metal by about 40 meV per Y atom) and Cl₂ molecules.", "Our list of phases has no other structure of this formula, so none was compared.", "The gap of a halide in r²SCAN+rVV10 is typically 25 to 35% too narrow, by our tests."], "values": {"formation_energy_eV_per_atom": -2.456, "energy_above_hull_meV_per_atom": 38, "cohesive_energy_eV_per_atom": 4.14, "band_gap_eV": 5.34, "gap_is_direct": true, "least_direct_gap_eV": 5.34, "density_g_per_cm3": 2.32, "volume_Å3_per_atom": 27.93, "magnetic_order": "none", "dimensions_of_bonding": 3, "is_polar": false, "nearest_neighbours_Å": {"Li–Cl": 2.33, "Y–Cl": 2.63, "K–Cl": 3.07}, "neighbours": {"K": "9 Cl (5 at 3.07 to 3.15 and 4 at 3.80 to 3.94 Å) and 1 Li at 3.87 Å", "Li": "4 Cl (2 at 2.33 and 2 at 2.39 Å) [LiCl₄ tetrahedron, angles 102 to 118°]", "Y": "6 Cl (2 at 2.63 and 4 at 2.64 Å) [YCl₆ octahedron, angles 84 to 96°]", "Cl1": "2 Y at 2.64 Å (132° apart) and 1 K at 3.12 Å", "Cl2": "1 Li at 2.33 Å, 1 Y at 2.63 Å and 2 K at 3.07 and 3.80 Å", "Cl3": "1 Li at 2.39 Å, 1 Y at 2.64 Å and 2 K at 3.15 and 3.94 Å"}, "lowest_mixture_of_other_formulas": [{"formula": "KY2Cl7", "space_group": "P2_1/c", "share_of_atoms": 0.417, "formation_energy_eV_per_atom": -2.654, "structure_is_from": "the Materials Project"}, {"formula": "K2YCl5", "space_group": "Pnma", "share_of_atoms": 0.333, "formation_energy_eV_per_atom": -2.572, "structure_is_from": "the Materials Project"}, {"formula": "LiCl", "space_group": "Fm-3m", "share_of_atoms": 0.25, "formation_energy_eV_per_atom": -2.126, "structure_is_from": "the Materials Project"}], "energy_above_that_mixture_meV_per_atom": 38}, "structure": {"cell": {"a": 8.474, "b": 11.75, "c": 9.637, "beta": 111.37}, "sites": [["K", "4e", 0, 0.3573, 0.25], ["Li", "4e", 0, 0.687, 0.25], ["Y", "4a", 0, 0, 0], ["Cl", "4e", 0, 0.0918, 0.25], ["Cl", "8f", 0.1201, 0.198, 0.6177], ["Cl", "8f", 0.1863, 0.4313, 0.9414]], "relaxed_in": "r²SCAN+rVV10", "before_relaxation": {"source": "a calculated one from the Alexandria database", "space_group": "C2/c", "cell": {"a": 8.828, "b": 12.021, "c": 10.007, "beta": 113.64}, "sites": [["K", "4e", 0, 0.3467, 0.25], ["Li", "4e", 0, 0.6897, 0.25], ["Y", "4a", 0, 0, 0], ["Cl", "4e", 0, 0.0808, 0.25], ["Cl", "8f", 0.1098, 0.1984, 0.6121], ["Cl", "8f", 0.1902, 0.4364, 0.9247]]}}, "notes_on_the_results": {"notes": ["Through its 4 Cl, Li shares corners with 4 Y. Through its 6 Cl, Y shares corners with 4 Li and 2 Y (Y–Cl–Y 132°). That count leaves out K.", "No moments survive from a start with parallel spins.", "The band gap is direct, at Γ."], "on_the_method": {"known_error": "On compounds with a large volume per atom in our tests, it missed measured formation enthalpies by 0.06 eV per atom and volumes by 1.7% on average. Its competing phases and elements may have used any of our builds. Put on one zero, their energies agreed within 0.13 meV per atom in nine of ten, but about one magnetic run in fifty ended in another state."}}, "run_times": {"relaxation_and_ground_state": ["The learned potential PET-MAD, first guess at the structure, which DFT may not use (16 atoms): 16 s on 4 vCPUs (AMD EPYC).", "r²SCAN+rVV10 single point, 2 runs (16 atoms): 5 s (3×3×3 k-mesh, spin-polarised) and 5 s (100 k-points) on 16 vCPUs (AMD EPYC).", "r²SCAN+rVV10 relaxation (16 atoms, 3×3×3 k-mesh, 6 steps): 16 s on 16 vCPUs (Intel Xeon).", "r²SCAN+rVV10 single point with band energies (16 atoms, 24 k-points, bands at 55 k-points): 19 s on 16 vCPUs (Intel Xeon).", "r²SCAN+rVV10 single point with band energies (16 atoms, 24 k-points, bands at 5 k-points): 14 s on 4 vCPUs (Intel Xeon).", "Together these used 14 vCPU-minutes."]}}